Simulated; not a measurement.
{"formula": "TbTaO4", "space_group": "P2/c", "property": "infrared spectrum", "method": {"name": "r²SCAN, from the harmonic vibrations at Γ and the Born charges", "program": "our DFT code", "known_error": "In our tests of r²SCAN on 200 measured infrared and Raman lines of 41 crystals, half of the frequencies were within 1.6% and nine in ten within 7%, soft ones worst, but no intensity was compared with a measurement; none of those tests used our PAW files with 4f in the core."}, "notes": ["By symmetry, the optical modes are 8Ag + 10Bg, seen in Raman spectra alone; and 7Au + 8Bu, seen in infrared spectra alone.", "Only a few kinds of bond are examined in naming a mode's motion, so it may also stretch others.", "The lines are at their harmonic, transverse frequencies. Stability away from Γ wasn't calculated. Intensities are areas, averaged over directions and for a mole of the formula as it's written. A relative one has the largest as 100, and is null where symmetry forbids the line. Brackets give the direction of the field that is absorbed. Only the main shares of the kinetic energy are given.", "The values leave out spin–orbit coupling.", "The remaining notes are on the crystal's structure and ground state.", "Tb is calculated as trivalent, with its 4f electrons held in the core, so their moment and levels are left out. Its PAW file is pslibrary's, regenerated with an added f projector that was set by agreement with VASP.", "Tb's filled 4f level can really lie above the anions' bands, and narrow the gap greatly.", "The gap in r²SCAN is usually too narrow, unless a real 4f level lies inside it.", "The ground state's values with spin–orbit coupling are our DFT code's without it, plus the changes that VASP finds in r²SCAN, since our DFT code can't add it with our PAW files that hold 4f electrons in the core."], "caution": "Some of these results are doubtful; see the notes after them.", "structure": {"cell": {"a": 5.13, "b": 5.462, "c": 5.323, "beta": 96.57}, "sites": [["Tb", "2e", 0, 0.2352, 0.25], ["Ta", "2f", 0.5, 0.6945, 0.25], ["O", "4g", 0.252, 0.0838, 0.6008], ["O", "4g", 0.2684, 0.4381, 0.9902]], "relaxed_in": "r²SCAN", "starting_structure": "a calculated one from the Materials Project"}, "values": {"infrared_active_lines": 15, "strongest_line_cm-1": 657, "its_intensity_km_per_mol": 1110, "total_intensity_km_per_mol": 5837, "highest_polar_longitudinal_frequency_cm-1": 832, "lines": [{"frequency_cm-1": 110, "symmetry": "Bg", "relative_intensity": null, "raman_active": true, "kinetic_energy": "Tb 54%, Ta 43%"}, {"frequency_cm-1": 113, "symmetry": "Ag", "relative_intensity": null, "raman_active": true, "kinetic_energy": "Tb 47%, Ta 43%"}, {"frequency_cm-1": 126, "symmetry": "Bg", "relative_intensity": null, "raman_active": true, "kinetic_energy": "Tb 82%, Ta 16%"}, {"frequency_cm-1": 142, "symmetry": "Au (∥ b)", "relative_intensity": 3, "raman_active": false, "kinetic_energy": "Tb 58%, Ta 38%"}, {"frequency_cm-1": 145, "symmetry": "Bu (⊥ b)", "relative_intensity": 5, "raman_active": false, "kinetic_energy": "Tb 53%, Ta 31%, O 16%"}, {"frequency_cm-1": 148, "symmetry": "Bg", "relative_intensity": null, "raman_active": true, "kinetic_energy": "Ta 49%, Tb 42%"}, {"frequency_cm-1": 165, "symmetry": "Bu (⊥ b)", "relative_intensity": 21, "raman_active": false, "kinetic_energy": "Tb 41%, O 35%, Ta 24%"}, {"frequency_cm-1": 179, "symmetry": "Bg", "relative_intensity": null, "raman_active": true, "kinetic_energy": "O 50%, Ta 47%"}, {"frequency_cm-1": 183, "symmetry": "Ag", "relative_intensity": null, "raman_active": true, "kinetic_energy": "Tb 47%, O 32%, Ta 21%"}, {"frequency_cm-1": 200, "symmetry": "Bu (⊥ b)", "relative_intensity": 24, "raman_active": false, "kinetic_energy": "O 90%"}, {"frequency_cm-1": 231, "symmetry": "Ag", "relative_intensity": null, "raman_active": true, "kinetic_energy": "O 79%, Ta 18%"}, {"frequency_cm-1": 264, "symmetry": "Au (∥ b)", "relative_intensity": 27, "raman_active": false, "kinetic_energy": "O 95%"}, {"frequency_cm-1": 269, "symmetry": "Bu (⊥ b)", "relative_intensity": 0, "raman_active": false, "kinetic_energy": "O 64%, Ta 19%, Tb 17%"}, {"frequency_cm-1": 280, "symmetry": "Bg", "relative_intensity": null, "raman_active": true, "kinetic_energy": "O 49%, Ta 34%, Tb 17%"}, {"frequency_cm-1": 281, "symmetry": "Ag", "relative_intensity": null, "raman_active": true, "kinetic_energy": "O 86%"}, {"frequency_cm-1": 303, "symmetry": "Bu (⊥ b)", "relative_intensity": 71, "raman_active": false, "kinetic_energy": "O 87%", "motion": "stretches Ta–O"}, {"frequency_cm-1": 323, "symmetry": "Au (∥ b)", "relative_intensity": 3, "raman_active": false, "kinetic_energy": "O 97%"}, {"frequency_cm-1": 350, "symmetry": "Bg", "relative_intensity": null, "raman_active": true, "kinetic_energy": "O 98%"}, {"frequency_cm-1": 384, "symmetry": "Au (∥ b)", "relative_intensity": 61, "raman_active": false, "kinetic_energy": "O 92%"}, {"frequency_cm-1": 413, "symmetry": "Bu (⊥ b)", "relative_intensity": 50, "raman_active": false, "kinetic_energy": "O 94%"}, {"frequency_cm-1": 418, "symmetry": "Ag", "relative_intensity": null, "raman_active": true, "kinetic_energy": "O 99%"}, {"frequency_cm-1": 424, "symmetry": "Bg", "relative_intensity": null, "raman_active": true, "kinetic_energy": "O 98%"}, {"frequency_cm-1": 505, "symmetry": "Bg", "relative_intensity": null, "raman_active": true, "kinetic_energy": "O 99%", "motion": "stretches Ta–O"}, {"frequency_cm-1": 506, "symmetry": "Ag", "relative_intensity": null, "raman_active": true, "kinetic_energy": "O 100%", "motion": "stretches Ta–O"}, {"frequency_cm-1": 532, "symmetry": "Bu (⊥ b)", "relative_intensity": 91, "raman_active": false, "kinetic_energy": "O 89%", "motion": "stretches Ta–O"}, {"frequency_cm-1": 544, "symmetry": "Au (∥ b)", "relative_intensity": 5, "raman_active": false, "kinetic_energy": "O 99%"}, {"frequency_cm-1": 613, "symmetry": "Au (∥ b)", "relative_intensity": 51, "raman_active": false, "kinetic_energy": "O 97%", "motion": "stretches Ta–O"}, {"frequency_cm-1": 656, "symmetry": "Bg", "relative_intensity": null, "raman_active": true, "kinetic_energy": "O 98%", "motion": "stretches Ta–O"}, {"frequency_cm-1": 657, "symmetry": "Bu (⊥ b)", "relative_intensity": 100, "raman_active": false, "kinetic_energy": "O 92%", "motion": "stretches Ta–O"}, {"frequency_cm-1": 663, "symmetry": "Ag", "relative_intensity": null, "raman_active": true, "kinetic_energy": "O 96%", "motion": "stretches Ta–O"}, {"frequency_cm-1": 691, "symmetry": "Bg", "relative_intensity": null, "raman_active": true, "kinetic_energy": "O 94%", "motion": "stretches Ta–O"}, {"frequency_cm-1": 797, "symmetry": "Au (∥ b)", "relative_intensity": 13, "raman_active": false, "kinetic_energy": "O 100%", "motion": "stretches Ta–O"}, {"frequency_cm-1": 815, "symmetry": "Ag", "relative_intensity": null, "raman_active": true, "kinetic_energy": "O 97%", "motion": "stretches Ta–O"}]}, "ground_state": {"method": "r²SCAN", "program": "our DFT code", "energy_above_hull_meV_per_atom": 0, "magnetic_order_without_4f_moments": "none"}, "notes_on_the_results": {"notes": ["The second strongest line, at 532 cm⁻¹, is 91% as strong as the strongest, so a small error could make them change places.", "The Born charges, as means over directions and each element's atoms, are 4.22 for Tb, 5.51 for Ta and −2.43 for O. A line's dipole needn't follow from the mean Born charges, since their principal values run from −4.08 to −1.22 for O."]}, "run_times": {"this_property": ["Our DFT code, r²SCAN DFPT Γ-point phonons, permittivity and Born charges with their ground state (12 atoms, 72 k-points, 288-point k-mesh for the field's response in a reduced basis, 8×8×8 k-mesh for the sum of the electric susceptibility): 2.9 min on 16 vCPUs (AMD EPYC)."]}}